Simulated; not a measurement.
{"formula": "Co2FeGe", "space_group": "P4/mmm", "property": "Bader charges", "method": {"name": "r²SCAN, with Bader's analysis of the density", "program": "our DFT code", "known_error": "In our tests on over 100 crystals, our DFT code's and VASP's mean charges of an element differed by 0.01 e in the median, and by about 0.3 e at most, in perchlorates, where our DFT code's match a calculation with all the electrons."}, "notes": ["A Bader charge is not an oxidation state: in a salt it's usually smaller, and in an alloy it also counts how the atoms share the space.", "Our own script averages the atoms' charges, and gives any maximum of the density on a bond between two like atoms of a non-metal or metalloid to those atoms.", "Electrons between the atoms, as in an electride, count as an atom's unless the density has a maximum there.", "The remaining notes are on the crystal's structure and ground state.", "r²SCAN puts the magnetic metals Cr, Fe and Co too low in energy beside many of their compounds, so one that has been made can seem unstable, most of all where that element is among its competing phases.", "r²SCAN can give a metal moments that are too large, or that the real one lacks, and can choose the wrong order."], "values": {"mean_charges_e": {"Co": -0.17, "Fe": 0.41, "Ge": -0.06}, "mean_basin_volumes_Å3": {"Co": 11.4, "Fe": 10.6, "Ge": 13.3}}, "structure": {"cell": {"a": 4.003, "c": 2.91}, "sites": [["Co", "2e", 0, 0.5, 0.5], ["Fe", "1a", 0, 0, 0], ["Ge", "1c", 0.5, 0.5, 0]], "relaxed_in": "r²SCAN", "starting_structure": "a calculated one from the Open Quantum Materials Database"}, "ground_state": {"method": "r²SCAN", "program": "our DFT code", "energy_above_hull_meV_per_atom": 50, "magnetic_order": "ferromagnetic"}, "notes_on_the_results": {"notes": ["The remaining notes are on the crystal's structure and ground state.", "The crystal lies 50 meV per atom above another structure of this formula, one from the Materials Project in space group Fm-3m."]}, "run_times": {"this_property": ["Our DFT code, r²SCAN single point with Bader charges (4 atoms, 4,320 k-points, spin-polarised): 75 s on 4 vCPUs (AMD EPYC)."]}}